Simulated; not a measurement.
{"series": "The structure and bands of amorphous In–Ga–Zn oxides in which Zn is 5/6 of the cations", "what_changes": "how much of the rest is Ga, in place of In, and the rate of cooling where the members' names differ in it", "about": "These values are gathered from the members' own records, and the series may have further members that aren't given here. A pair of members is compared in the methods that have both. The methods disagree on it if two put it in opposite orders, each by more than any stated margin, and it's otherwise too close to tell if one is within that margin. Signs are counted likewise. A percentage is null where the mean size is within the margin. Agreement between methods doesn't show that they're right.", "quantities": [{"quantity": "gap, in eV", "methods_and_checks": ["Plane-wave PAW calculations in the DFT code, on periodic amorphous cells of about 72 metal atoms, which a learned potential quenched and r²SCAN relaxed. The other methods are single points there, and the nuclei are at rest. DD-PBE0 has 1/ε∞ of exact exchange, and HISS is a double range-separated hybrid. DD-RSH-CAM has Thomas and Fermi's range here, counting the d shells, which isn't fitted to ε(q) as the published method's is. Each value is from six to eight cells, which the methods share, so they can agree on a difference that is only the cells' scatter. Cells that began to crystallise were dropped, and r²SCAN aged the rest by keeping the lower forms that passing defects set off. Real films are sputtered or grown, and not quenched. The gap is from the highest filled level to the lowest empty one. The former is a localised tail state, so it isn't a Tauc gap. Before any ageing, eight cells of InGaZnO₄ that were three times as large had mean gaps at Γ 11 ± 4% narrower in r²SCAN and 7 ± 2% in HSE06 than eight of this size (with standard errors). So the gap isn't converged in size, probably since a larger cell holds a deeper tail state. Against measured films, r²SCAN's densities of InGaZnO₄, In₂O₃ and Ga₂O₃ were 2.3% off and the peaks of six bond lengths 0.9% (root mean squares), within our bars of 5 and 2%. Ten measured gaps, of eight compositions from In:Ga:Zn 1:0:1 to Ga₂O₃, were compared with the nearest of ours. On average HSE06's were 21% too narrow, which misses our bar of 15%, r²SCAN's 56%, TASK's 25% and those of G₀W₀ on r²SCAN 6%, while HISS's were 8% too wide, DD-PBE0's 9% and DD-RSH-CAM's 34%. A measured gap is an extrapolated onset, which leaves out the tail states that set these. HSE06's changes with composition were off by 18% of the measured changes (0.14 eV), within our bar of 50%. With no bar set, for InGaZnO₄ and Ga₂O₃ the root of DD-PBE0's ε∞ was 3 to 5% under the refractive index at 620 to 980 nm, and that ε∞ with the ions' part was 1 and 10% over the static permittivity. The masses and edges weren't checked."], "members": [{"member": "In:Ga:Zn = 1:0:5, cooled at 30 K/ps", "note": "r²SCAN's standard error over 6 cells is 0.03. The two DD hybrids take 1/ε∞ = 0.253. A warning on G₀W₀ on r²SCAN: gw_unconverged_gap (in 1 of 6 cells).", "r²SCAN": 0.92, "TASK": 1.79, "HSE06": 2.04, "HISS": 2.93, "DD-PBE0": 2.76, "DD-RSH-CAM": 3.61, "G₀W₀ on r²SCAN": 2.37}, {"member": "In:Ga:Zn = 0:1:5, cooled at 30 K/ps", "note": "r²SCAN's standard error over 7 cells is 0.01. The two DD hybrids take 1/ε∞ = 0.288.", "r²SCAN": 1.33, "TASK": 2.33, "HSE06": 2.52, "HISS": 3.41, "DD-PBE0": 3.59, "DD-RSH-CAM": 4.42, "G₀W₀ on r²SCAN": 3.0}], "agreement": {"margin": 0.1, "all methods": {"on_each_member's_sign": {"agree": 2, "disagree": 0}, "on_each_pair's_order": {"agree": 1, "disagree": 0}}, "TASK against r²SCAN": {"on_each_member's_sign": {"agree": 2, "disagree": 0}, "on_each_pair's_order": {"agree": 1, "disagree": 0}, "mean_difference": 0.935, "mean_absolute_difference_as_percent_of_the_mean_size": 83.1, "mean_absolute_difference_in_changes_between_members_as_percent_of_their_mean_size": 31.7}, "HSE06 against r²SCAN": {"on_each_member's_sign": {"agree": 2, "disagree": 0}, "on_each_pair's_order": {"agree": 1, "disagree": 0}, "mean_difference": 1.16, "mean_absolute_difference_as_percent_of_the_mean_size": 102.7, "mean_absolute_difference_in_changes_between_members_as_percent_of_their_mean_size": 17.1}, "HISS against r²SCAN": {"on_each_member's_sign": {"agree": 2, "disagree": 0}, "on_each_pair's_order": {"agree": 1, "disagree": 0}, "mean_difference": 2.04, "mean_absolute_difference_as_percent_of_the_mean_size": 181.8, "mean_absolute_difference_in_changes_between_members_as_percent_of_their_mean_size": 17.1}, "DD-PBE0 against r²SCAN": {"on_each_member's_sign": {"agree": 2, "disagree": 0}, "on_each_pair's_order": {"agree": 1, "disagree": 0}, "mean_difference": 2.05, "mean_absolute_difference_as_percent_of_the_mean_size": 182.2, "mean_absolute_difference_in_changes_between_members_as_percent_of_their_mean_size": 102.4}, "DD-RSH-CAM against r²SCAN": {"on_each_member's_sign": {"agree": 2, "disagree": 0}, "on_each_pair's_order": {"agree": 1, "disagree": 0}, "mean_difference": 2.89, "mean_absolute_difference_as_percent_of_the_mean_size": 256.9, "mean_absolute_difference_in_changes_between_members_as_percent_of_their_mean_size": 97.6}, "G₀W₀ on r²SCAN against r²SCAN": {"on_each_member's_sign": {"agree": 2, "disagree": 0}, "on_each_pair's_order": {"agree": 1, "disagree": 0}, "mean_difference": 1.56, "mean_absolute_difference_as_percent_of_the_mean_size": 138.7, "mean_absolute_difference_in_changes_between_members_as_percent_of_their_mean_size": 53.7}}}, {"quantity": "valence edge against a reference at the O atoms, in eV", "methods_and_checks": ["Plane-wave PAW calculations in the DFT code, on periodic amorphous cells of about 72 metal atoms, which a learned potential quenched and r²SCAN relaxed. The other methods are single points there, and the nuclei are at rest. DD-PBE0 has 1/ε∞ of exact exchange, and HISS is a double range-separated hybrid. DD-RSH-CAM has Thomas and Fermi's range here, counting the d shells, which isn't fitted to ε(q) as the published method's is. Each value is from six to eight cells, which the methods share, so they can agree on a difference that is only the cells' scatter. Cells that began to crystallise were dropped, and r²SCAN aged the rest by keeping the lower forms that passing defects set off. Real films are sputtered or grown, and not quenched. An edge's zero is the electrostatic potential within 0.5 Å of the O nuclei, less the free atom's, as a mean. It depends on the PAW datasets, so only changes between films in one method mean anything. Those aren't band offsets, since the zero moves with O's neighbours, as a core level does. Before any ageing, eight cells of InGaZnO₄ that were three times as large had mean gaps at Γ 11 ± 4% narrower in r²SCAN and 7 ± 2% in HSE06 than eight of this size (with standard errors). So the gap isn't converged in size, probably since a larger cell holds a deeper tail state."], "members": [{"member": "In:Ga:Zn = 1:0:5, cooled at 30 K/ps", "note": "r²SCAN's standard error over 6 cells is 0.02. The two DD hybrids take 1/ε∞ = 0.253.", "r²SCAN": -9.99, "TASK": -10.48, "HSE06": -10.84, "HISS": -11.86, "DD-PBE0": -11.27, "DD-RSH-CAM": -12.17}, {"member": "In:Ga:Zn = 0:1:5, cooled at 30 K/ps", "note": "r²SCAN's standard error over 7 cells is 0.02. The two DD hybrids take 1/ε∞ = 0.288.", "r²SCAN": -9.98, "TASK": -10.47, "HSE06": -10.86, "HISS": -11.88, "DD-PBE0": -11.55, "DD-RSH-CAM": -12.43}], "agreement": {"margin": 0.09, "all methods": {"on_each_member's_sign": {"agree": 2, "disagree": 0}, "on_each_pair's_order": {"agree": 0, "disagree": 0, "too_close_to_tell": 1}}, "TASK against r²SCAN": {"on_each_member's_sign": {"agree": 2, "disagree": 0}, "on_each_pair's_order": {"agree": 0, "disagree": 0, "too_close_to_tell": 1}, "mean_difference": -0.49, "mean_absolute_difference_as_percent_of_the_mean_size": 4.9, "mean_absolute_difference_in_changes_between_members_as_percent_of_their_mean_size": null}, "HSE06 against r²SCAN": {"on_each_member's_sign": {"agree": 2, "disagree": 0}, "on_each_pair's_order": {"agree": 0, "disagree": 0, "too_close_to_tell": 1}, "mean_difference": -0.865, "mean_absolute_difference_as_percent_of_the_mean_size": 8.7, "mean_absolute_difference_in_changes_between_members_as_percent_of_their_mean_size": null}, "HISS against r²SCAN": {"on_each_member's_sign": {"agree": 2, "disagree": 0}, "on_each_pair's_order": {"agree": 0, "disagree": 0, "too_close_to_tell": 1}, "mean_difference": -1.88, "mean_absolute_difference_as_percent_of_the_mean_size": 18.9, "mean_absolute_difference_in_changes_between_members_as_percent_of_their_mean_size": null}, "DD-PBE0 against r²SCAN": {"on_each_member's_sign": {"agree": 2, "disagree": 0}, "on_each_pair's_order": {"agree": 0, "disagree": 0, "too_close_to_tell": 1}, "mean_difference": -1.42, "mean_absolute_difference_as_percent_of_the_mean_size": 14.3, "mean_absolute_difference_in_changes_between_members_as_percent_of_their_mean_size": null}, "DD-RSH-CAM against r²SCAN": {"on_each_member's_sign": {"agree": 2, "disagree": 0}, "on_each_pair's_order": {"agree": 0, "disagree": 0, "too_close_to_tell": 1}, "mean_difference": -2.31, "mean_absolute_difference_as_percent_of_the_mean_size": 23.2, "mean_absolute_difference_in_changes_between_members_as_percent_of_their_mean_size": null}}}, {"quantity": "conduction edge against a reference at the O atoms, in eV", "methods_and_checks": ["Plane-wave PAW calculations in the DFT code, on periodic amorphous cells of about 72 metal atoms, which a learned potential quenched and r²SCAN relaxed. The other methods are single points there, and the nuclei are at rest. DD-PBE0 has 1/ε∞ of exact exchange, and HISS is a double range-separated hybrid. DD-RSH-CAM has Thomas and Fermi's range here, counting the d shells, which isn't fitted to ε(q) as the published method's is. Each value is from six to eight cells, which the methods share, so they can agree on a difference that is only the cells' scatter. Cells that began to crystallise were dropped, and r²SCAN aged the rest by keeping the lower forms that passing defects set off. Real films are sputtered or grown, and not quenched. An edge's zero is the electrostatic potential within 0.5 Å of the O nuclei, less the free atom's, as a mean. It depends on the PAW datasets, so only changes between films in one method mean anything. Those aren't band offsets, since the zero moves with O's neighbours, as a core level does."], "members": [{"member": "In:Ga:Zn = 1:0:5, cooled at 30 K/ps", "note": "r²SCAN's standard error over 6 cells is 0.01. The two DD hybrids take 1/ε∞ = 0.253.", "r²SCAN": -9.07, "TASK": -8.69, "HSE06": -8.8, "HISS": -8.93, "DD-PBE0": -8.51, "DD-RSH-CAM": -8.56}, {"member": "In:Ga:Zn = 0:1:5, cooled at 30 K/ps", "note": "r²SCAN's standard error over 7 cells is 0.01. The two DD hybrids take 1/ε∞ = 0.288.", "r²SCAN": -8.66, "TASK": -8.14, "HSE06": -8.33, "HISS": -8.46, "DD-PBE0": -7.96, "DD-RSH-CAM": -8.0}], "agreement": {"margin": 0.03, "all methods": {"on_each_member's_sign": {"agree": 2, "disagree": 0}, "on_each_pair's_order": {"agree": 1, "disagree": 0}}, "TASK against r²SCAN": {"on_each_member's_sign": {"agree": 2, "disagree": 0}, "on_each_pair's_order": {"agree": 1, "disagree": 0}, "mean_difference": 0.45, "mean_absolute_difference_as_percent_of_the_mean_size": 5.1, "mean_absolute_difference_in_changes_between_members_as_percent_of_their_mean_size": 34.1}, "HSE06 against r²SCAN": {"on_each_member's_sign": {"agree": 2, "disagree": 0}, "on_each_pair's_order": {"agree": 1, "disagree": 0}, "mean_difference": 0.3, "mean_absolute_difference_as_percent_of_the_mean_size": 3.4, "mean_absolute_difference_in_changes_between_members_as_percent_of_their_mean_size": 14.6}, "HISS against r²SCAN": {"on_each_member's_sign": {"agree": 2, "disagree": 0}, "on_each_pair's_order": {"agree": 1, "disagree": 0}, "mean_difference": 0.17, "mean_absolute_difference_as_percent_of_the_mean_size": 1.9, "mean_absolute_difference_in_changes_between_members_as_percent_of_their_mean_size": 14.6}, "DD-PBE0 against r²SCAN": {"on_each_member's_sign": {"agree": 2, "disagree": 0}, "on_each_pair's_order": {"agree": 1, "disagree": 0}, "mean_difference": 0.63, "mean_absolute_difference_as_percent_of_the_mean_size": 7.1, "mean_absolute_difference_in_changes_between_members_as_percent_of_their_mean_size": 34.1}, "DD-RSH-CAM against r²SCAN": {"on_each_member's_sign": {"agree": 2, "disagree": 0}, "on_each_pair's_order": {"agree": 1, "disagree": 0}, "mean_difference": 0.585, "mean_absolute_difference_as_percent_of_the_mean_size": 6.6, "mean_absolute_difference_in_changes_between_members_as_percent_of_their_mean_size": 36.6}}}, {"quantity": "electron's effective mass, in m₀", "methods_and_checks": ["Plane-wave PAW calculations in the DFT code, on periodic amorphous cells of about 72 metal atoms, which a learned potential quenched and r²SCAN relaxed. The other methods are single points there, and the nuclei are at rest. Each value is from six to eight cells, which the methods share, so they can agree on a difference that is only the cells' scatter. Cells that began to crystallise were dropped, and r²SCAN aged the rest by keeping the lower forms that passing defects set off. Real films are sputtered or grown, and not quenched. The mass is the mean of three at the conduction band's minimum, with no carriers."], "members": [{"member": "In:Ga:Zn = 1:0:5, cooled at 30 K/ps", "note": "r²SCAN's standard error over 6 cells is 0.0006.", "r²SCAN": 0.193, "TASK": 0.258, "HSE06": 0.237}, {"member": "In:Ga:Zn = 0:1:5, cooled at 30 K/ps", "note": "r²SCAN's standard error over 7 cells is 0.003.", "r²SCAN": 0.24, "TASK": 0.305, "HSE06": 0.279}], "agreement": {"margin": 0.004, "all methods": {"on_each_member's_sign": {"agree": 2, "disagree": 0}, "on_each_pair's_order": {"agree": 1, "disagree": 0}}, "TASK against r²SCAN": {"on_each_member's_sign": {"agree": 2, "disagree": 0}, "on_each_pair's_order": {"agree": 1, "disagree": 0}, "mean_difference": 0.065, "mean_absolute_difference_as_percent_of_the_mean_size": 30.0, "mean_absolute_difference_in_changes_between_members_as_percent_of_their_mean_size": 0.0}, "HSE06 against r²SCAN": {"on_each_member's_sign": {"agree": 2, "disagree": 0}, "on_each_pair's_order": {"agree": 1, "disagree": 0}, "mean_difference": 0.0415, "mean_absolute_difference_as_percent_of_the_mean_size": 19.2, "mean_absolute_difference_in_changes_between_members_as_percent_of_their_mean_size": 10.6}}}, {"quantity": "optical permittivity ε∞", "methods_and_checks": ["Plane-wave PAW calculations in the DFT code, on periodic amorphous cells of about 72 metal atoms, which a learned potential quenched and r²SCAN relaxed. The other methods are single points there, and the nuclei are at rest. Each value is from six to eight cells, which the methods share, so they can agree on a difference that is only the cells' scatter. Cells that began to crystallise were dropped, and r²SCAN aged the rest by keeping the lower forms that passing defects set off. Real films are sputtered or grown, and not quenched. DD-PBE0's share of exact exchange is here 1.11 over r²SCAN's ε∞ of the cell."], "members": [{"member": "In:Ga:Zn = 1:0:5, cooled at 30 K/ps", "note": "r²SCAN's standard error over 6 cells is 0.01.", "r²SCAN": 4.54, "DD-PBE0": 3.95}, {"member": "In:Ga:Zn = 0:1:5, cooled at 30 K/ps", "note": "r²SCAN's standard error over 7 cells is 0.03.", "r²SCAN": 3.99, "DD-PBE0": 3.47}], "agreement": {"margin": 0.05, "DD-PBE0 against r²SCAN": {"on_each_member's_sign": {"agree": 2, "disagree": 0}, "on_each_pair's_order": {"agree": 1, "disagree": 0}, "mean_difference": -0.555, "mean_absolute_difference_as_percent_of_the_mean_size": 13.0, "mean_absolute_difference_in_changes_between_members_as_percent_of_their_mean_size": 12.7}}}, {"quantity": "ions' part of the static permittivity", "methods_and_checks": ["Plane-wave PAW calculations in the DFT code, on periodic amorphous cells of about 72 metal atoms, which a learned potential quenched and r²SCAN relaxed. The other methods are single points there, and the nuclei are at rest. Each value is from six to eight cells, which the methods share, so they can agree on a difference that is only the cells' scatter. Cells that began to crystallise were dropped, and r²SCAN aged the rest by keeping the lower forms that passing defects set off. Real films are sputtered or grown, and not quenched. The ions' part is harmonic and at fixed strain, and one soft mode can raise it greatly, so a film's is its cells' median."], "members": [{"member": "In:Ga:Zn = 1:0:5, cooled at 30 K/ps", "note": "r²SCAN's standard error over 6 cells is 0.4.", "r²SCAN": 8.2}, {"member": "In:Ga:Zn = 0:1:5, cooled at 30 K/ps", "note": "r²SCAN's standard error over 7 cells is 0.3.", "r²SCAN": 7.6}]}, {"quantity": "density, in g/cm³", "methods_and_checks": ["Plane-wave PAW calculations in the DFT code, on periodic amorphous cells of about 72 metal atoms, which a learned potential quenched and r²SCAN relaxed. The other methods are single points there, and the nuclei are at rest. Each value is from six to eight cells, which the methods share, so they can agree on a difference that is only the cells' scatter. Cells that began to crystallise were dropped, and r²SCAN aged the rest by keeping the lower forms that passing defects set off. Real films are sputtered or grown, and not quenched."], "members": [{"member": "In:Ga:Zn = 1:0:5, cooled at 30 K/ps", "note": "r²SCAN's standard error over 6 cells is 0.03.", "r²SCAN": 5.92}, {"member": "In:Ga:Zn = 0:1:5, cooled at 30 K/ps", "note": "r²SCAN's standard error over 7 cells is 0.04.", "r²SCAN": 5.27}]}, {"quantity": "mean Zn–O bond, in Å", "methods_and_checks": ["Plane-wave PAW calculations in the DFT code, on periodic amorphous cells of about 72 metal atoms, which a learned potential quenched and r²SCAN relaxed. The other methods are single points there, and the nuclei are at rest. Each value is from six to eight cells, which the methods share, so they can agree on a difference that is only the cells' scatter. Cells that began to crystallise were dropped, and r²SCAN aged the rest by keeping the lower forms that passing defects set off. Real films are sputtered or grown, and not quenched. A metal atom is bonded to each O within 2.65 Å for In, 2.4 for Ga and 2.5 for Zn."], "members": [{"member": "In:Ga:Zn = 1:0:5, cooled at 30 K/ps", "note": "r²SCAN's standard error over 6 cells is 0.002.", "r²SCAN": 2.002}, {"member": "In:Ga:Zn = 0:1:5, cooled at 30 K/ps", "note": "r²SCAN's standard error over 7 cells is 0.002.", "r²SCAN": 1.998}]}, {"quantity": "mean number of bonds of Zn", "methods_and_checks": ["Plane-wave PAW calculations in the DFT code, on periodic amorphous cells of about 72 metal atoms, which a learned potential quenched and r²SCAN relaxed. The other methods are single points there, and the nuclei are at rest. Each value is from six to eight cells, which the methods share, so they can agree on a difference that is only the cells' scatter. Cells that began to crystallise were dropped, and r²SCAN aged the rest by keeping the lower forms that passing defects set off. Real films are sputtered or grown, and not quenched. A metal atom is bonded to each O within 2.65 Å for In, 2.4 for Ga and 2.5 for Zn."], "members": [{"member": "In:Ga:Zn = 1:0:5, cooled at 30 K/ps", "note": "r²SCAN's standard error over 6 cells is 0.03.", "r²SCAN": 4.11}, {"member": "In:Ga:Zn = 0:1:5, cooled at 30 K/ps", "note": "r²SCAN's standard error over 7 cells is 0.02.", "r²SCAN": 4.05}]}, {"quantity": "mean number of bonds of O", "methods_and_checks": ["Plane-wave PAW calculations in the DFT code, on periodic amorphous cells of about 72 metal atoms, which a learned potential quenched and r²SCAN relaxed. The other methods are single points there, and the nuclei are at rest. Each value is from six to eight cells, which the methods share, so they can agree on a difference that is only the cells' scatter. Cells that began to crystallise were dropped, and r²SCAN aged the rest by keeping the lower forms that passing defects set off. Real films are sputtered or grown, and not quenched. A metal atom is bonded to each O within 2.65 Å for In, 2.4 for Ga and 2.5 for Zn."], "members": [{"member": "In:Ga:Zn = 1:0:5, cooled at 30 K/ps", "note": "r²SCAN's standard error over 6 cells is 0.02.", "r²SCAN": 3.99}, {"member": "In:Ga:Zn = 0:1:5, cooled at 30 K/ps", "note": "r²SCAN's standard error over 7 cells is 0.02.", "r²SCAN": 3.75}]}]}